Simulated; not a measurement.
{"formula": "C18H13NO", "space_group": "C2/c", "property": "electric field gradients and quadrupole couplings", "method": {"name": "r²SCAN+rVV10", "program": "dft", "known_error": "In our tests on 74 crystals, 83 quadrupole couplings of various elements lay typically 10% from the measured ones, and within 25% four times in five, though small ones can be far off."}, "notes": ["The gradients are for atoms at rest. Vzz is the tensor's principal value of largest size. A coupling is the size of eQVzz/h, for the isotope's tabulated quadrupole moment Q (Stone, IAEA, INDC(NDS)-0833, 2021). A site's number counts its element's sites in the structure's order.", "Our tests had no ²H, and no ¹⁴N in a molecule. Where water or a CH₃, NH₃ or NH₄ group turns, a measured coupling is an average, and can be far smaller.", "The remaining notes are on the crystal's structure and ground state.", "In a crystal of molecules, the gap in r²SCAN+rVV10 was typically 35 to 45% narrower than by G₀W₀ in our tests."], "caution": "Some of these results are doubtful; see the notes after them.", "values": {"sites": {"C1": {"Vzz_1e21_V_per_m2": 3.11, "asymmetry": 0.05}, "C2": {"Vzz_1e21_V_per_m2": -2.79, "asymmetry": 0.26}, "C3": {"Vzz_1e21_V_per_m2": -3.18, "asymmetry": 0.83}, "C4": {"Vzz_1e21_V_per_m2": -2.51, "asymmetry": 0.06}, "C5": {"Vzz_1e21_V_per_m2": 3.11, "asymmetry": 0.08}, "C6": {"Vzz_1e21_V_per_m2": 2.86, "asymmetry": 0.17}, "C7": {"Vzz_1e21_V_per_m2": 2.06, "asymmetry": 0.35}, "C8": {"Vzz_1e21_V_per_m2": 1.78, "asymmetry": 0.47}, "C9": {"Vzz_1e21_V_per_m2": 2.36, "asymmetry": 0.17}, "C10": {"Vzz_1e21_V_per_m2": 2.56, "asymmetry": 0.2}, "H1": {"Vzz_1e21_V_per_m2": 2.8, "asymmetry": 0.05, "isotope": "2H", "quadrupole_coupling_size_MHz": 0.193, "highest_NQR_line_MHz": 0.147}, "H2": {"Vzz_1e21_V_per_m2": 2.89, "asymmetry": 0.06, "isotope": "2H", "quadrupole_coupling_size_MHz": 0.2, "highest_NQR_line_MHz": 0.153}, "H3": {"Vzz_1e21_V_per_m2": 2.88, "asymmetry": 0.05, "isotope": "2H", "quadrupole_coupling_size_MHz": 0.199, "highest_NQR_line_MHz": 0.152}, "H4": {"Vzz_1e21_V_per_m2": 2.91, "asymmetry": 0.07, "isotope": "2H", "quadrupole_coupling_size_MHz": 0.201, "highest_NQR_line_MHz": 0.154}, "H5": {"Vzz_1e21_V_per_m2": 2.91, "asymmetry": 0.08, "isotope": "2H", "quadrupole_coupling_size_MHz": 0.201, "highest_NQR_line_MHz": 0.155}, "H6": {"Vzz_1e21_V_per_m2": 2.9, "asymmetry": 0.07, "isotope": "2H", "quadrupole_coupling_size_MHz": 0.2, "highest_NQR_line_MHz": 0.154}, "H7": {"Vzz_1e21_V_per_m2": 2.92, "asymmetry": 0.07, "isotope": "2H", "quadrupole_coupling_size_MHz": 0.202, "highest_NQR_line_MHz": 0.154}, "O": {"Vzz_1e21_V_per_m2": 17.1, "asymmetry": 0.69, "isotope": "17O", "quadrupole_coupling_size_MHz": 10.6, "highest_NQR_line_MHz": 2.95}, "N": {"Vzz_1e21_V_per_m2": -11.1, "asymmetry": 0.01, "Vzz_axis": "at 89° to its shortest bond (to C)", "isotope": "14N", "quadrupole_coupling_size_MHz": 5.5, "highest_NQR_line_MHz": 4.14}}}, "structure": {"cell": {"a": 14.212, "b": 10.575, "c": 10.217, "beta": 127.08}, "sites": [["C", "4e", 0, 0.0812, 0.25], ["C", "4e", 0, 0.8183, 0.25], ["C", "8f", 0.067, 0.4841, 0.218], ["C", "8f", 0.0683, 0.3833, 0.717], ["C", "8f", 0.0673, 0.0152, 0.3976], ["C", "8f", 0.068, 0.1163, 0.898], ["C", "8f", 0.1321, 0.4148, 0.1839], ["C", "8f", 0.1371, 0.3233, 0.6801], ["C", "8f", 0.1997, 0.4757, 0.1455], ["C", "8f", 0.2017, 0.6067, 0.1437], ["H", "4e", 0, 0.1838, 0.25], ["H", "8f", 0.1207, 0.0652, 0.5135], ["H", "8f", 0.1214, 0.1679, 1.0126], ["H", "8f", 0.1269, 0.3126, 0.1846], ["H", "8f", 0.1382, 0.2211, 0.6776], ["H", "8f", 0.2487, 0.4212, 0.1151], ["H", "8f", 0.2524, 0.3447, 0.6116], ["O", "4e", 0, 0.4174, 0.25], ["N", "4e", 0, 0.6832, 0.25]], "relaxed_in": "r²SCAN+rVV10", "starting_structure": "a measured one from the Crystallography Open Database"}, "ground_state": {"method": "r²SCAN+rVV10", "program": "dft", "energy_above_hull_meV_per_atom": 206, "magnetic_order": "none"}, "notes_on_the_results": {"notes": ["By Löwdin's projections, N's p orbital along the axis of Vzz holds 1.64 electrons, and the two across it 1.17 each on average. These counts move charge from anions to cations, so they compare only between sites with like neighbours, and to about 0.03 electron. In our tests such counts followed large changes of a gradient, but not always those of about 10%.", "Where the asymmetry is near 1, Vzz's sign and axis say little.", "The remaining notes are on the crystal's structure and ground state.", "Its volume ends 6% smaller than in the measured structure from which it began. The calculation leaves out thermal and zero-point expansion."]}, "run_times": {"this_property": ["r²SCAN+rVV10 single point with electric field gradients (66 atoms, 72 k-points): 31 s on 16 vCPUs (Intel Xeon).", "r²SCAN+rVV10 single point (66 atoms, 72 k-points): 70 s on 16 vCPUs (Intel Xeon).", "Together these used 27 vCPU-minutes."]}}